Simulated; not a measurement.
{"formula": "Y2GaAl", "space_group": "Fm-3m", "property": "Bader charges", "method": {"name": "r²SCAN, with Bader's analysis of the density", "program": "our DFT code", "known_error": "In our tests on over 100 crystals, our DFT code's and VASP's mean charges of an element differed by 0.01 e in the median, and by about 0.3 e at most, in perchlorates, where our DFT code's match a calculation with all the electrons."}, "notes": ["A Bader charge is not an oxidation state: in a salt it's usually smaller, and in an alloy it also counts how the atoms share the space.", "Our own script averages the atoms' charges, and gives any maximum of the density on a bond between two like atoms of a non-metal or metalloid to those atoms.", "Electrons between the atoms, as in an electride, count as an atom's unless the density has a maximum there."], "values": {"mean_charges_e": {"Y": 1.38, "Ga": -1.4, "Al": -1.37}, "mean_basin_volumes_Å3": {"Y": 17.5, "Ga": 28.1, "Al": 29.1}}, "structure": {"cell": {"a": 7.173}, "sites": [["Y", "8c", 0.25, 0.25, 0.25], ["Ga", "4a", 0, 0, 0], ["Al", "4b", 0.5, 0.5, 0.5]], "relaxed_in": "r²SCAN", "starting_structure": "a calculated one from the Alexandria database"}, "ground_state": {"method": "r²SCAN", "program": "our DFT code", "energy_above_hull_meV_per_atom": 98, "magnetic_order": "none"}, "notes_on_the_results": {"notes": ["The remaining notes are on the crystal's structure and ground state.", "Another structure of this formula, one from Alexandria in space group P2_1/m, lies 94 meV per atom below the crystal."]}, "run_times": {"this_property": ["Our DFT code, r²SCAN single point with Bader charges (4 atoms, 13×13×13 k-mesh): 8 s on 4 vCPUs (Intel Xeon)."]}}